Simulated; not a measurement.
{"formula": "FeNiGaAl", "space_group": "Pmmm", "property": "orbital make-up of the electronic states", "method": {"name": "r²SCAN, with Löwdin's projections of the states", "program": "our DFT code", "known_error": "In our tests on 61 crystals, our DFT code and VASP agreed within 0.05 eV on a centre and 1 point on a share nine times in ten, but another choice of orbitals often changes a share by 10 to 60% of itself, and typically moves a centre by 0.1 eV, or by 0.3 for an early metal's d and 0.7 for a metal's p."}, "notes": ["Our DFT code projects the states on free atoms' orbitals, made orthogonal by Löwdin's method, and our own script averages over energy, so counts and shares are approximate.", "A shell's centre is the mean energy of the middle 80% of its filled states, over all its element's atoms, and its marks are the means around their 10% and 90% points. Its count includes its share of the bonds, so a formally empty shell has one too.", "Energies are from the Fermi level, and states are counted down to −12 eV, or −17 for Ga 4s, Ga 4p and Al 3p. A shell may have gaps between its marks, so its centre is a mean and needn't be a level. Weight in a distant band can pull a mark far out, and the centre too.", "Densities of states are of both spins, and are converged to about 5%, except beside narrow peaks and in dips. Those at the Fermi level are averaged over about 0.1 eV, so beside a steep edge they take in its tail.", "The rest of the states lies in shells that aren't named, such as most elements' outer s, or in no orbital, as between the atoms. Most metals' empty p shells aren't projected on, so their neighbours' counts and shares take in part of that weight.", "The remaining notes are on the crystal's structure and ground state.", "r²SCAN puts the magnetic metals Cr, Fe and Co too low in energy beside many of their compounds, so one that has been made can seem unstable, most of all where that element is among its competing phases.", "r²SCAN can give a metal moments that are too large, or that the real one lacks, and can choose the wrong order."], "structure": {"cell": {"a": 2.914, "b": 4.061, "c": 4.078}, "sites": [["Fe", "1a", 0, 0, 0], ["Ni", "1g", 0, 0.5, 0.5], ["Ga", "1f", 0.5, 0.5, 0], ["Al", "1d", 0.5, 0, 0.5]], "relaxed_in": "r²SCAN", "starting_structure": "a calculated one from the Alexandria database"}, "values": {"filled_shells": {"Fe 3d": {"electrons_per_atom": 7.0, "centre_eV": -1.86, "lower_mark_eV": -4.0, "upper_mark_eV": -0.4}, "Ni 3d": {"electrons_per_atom": 9.0, "centre_eV": -1.94, "lower_mark_eV": -3.6, "upper_mark_eV": -0.6}, "Ga 4s": {"electrons_per_atom": 1.1, "centre_eV": -7.49, "lower_mark_eV": -10.3, "upper_mark_eV": -3.6}, "Ga 4p": {"electrons_per_atom": 2.5, "centre_eV": -4.2, "lower_mark_eV": -8.2, "upper_mark_eV": -1.1}, "Al 3p": {"electrons_per_atom": 2.3, "centre_eV": -4.19, "lower_mark_eV": -8.7, "upper_mark_eV": -1.0}}, "states_at_the_fermi_level_per_eV_per_atom": 0.31, "mean_states_per_eV_per_atom_in_ranges_from_the_fermi_level": {"−1.5 to 0 eV": 1.01, "−0.3 to 0 eV": 0.62, "0 to 0.3 eV": 0.15, "0 to 1.5 eV": 0.3}, "shares_at_the_fermi_level_percent": {"Fe 3d": 39, "Ni 3d": 35, "Al 3p": 8, "Ga 4p": 7, "Ga 4s": 2, "the rest": 9}, "states_at_the_fermi_level_per_eV_per_atom_of_its_element": {"Fe 3d": 0.49, "Ni 3d": 0.44, "Ga 4s": 0.027, "Ga 4p": 0.084, "Al 3p": 0.098}}, "ground_state": {"method": "r²SCAN", "program": "our DFT code", "energy_above_hull_meV_per_atom": 61, "magnetic_order": "antiferromagnetic"}, "notes_on_the_results": {"notes": ["Within 1.5 eV of the Fermi level the density of states, per eV and atom and averaged over about 0.1 eV, is highest (1.74) at the lower end of that range. Within 1.5 eV of the Fermi level it is lowest (0.11) at +0.30 eV."]}, "run_times": {"this_property": ["Our DFT code, r²SCAN single point with density of states (8 atoms, 9×9×9 k-mesh, 16×16×16 k-mesh for the density of states, spin-polarised): 31 s on 16 vCPUs (AMD EPYC)."]}}